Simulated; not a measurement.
{"formula": "Bi3Mn2O7", "space_group": "P2_1", "property": "band gap and magnetic moments under pressure", "method": {"name": "r²SCAN+U (U = 1.7 eV on Mn), from cells of slightly less and more volume with the shape and atoms relaxed, at 0 K", "program": "dft", "known_error": "In our tests of r²SCAN on nine mostly stiff crystals without moments, the gap's dE/d ln V was on average 1.0 eV from the measured one and its dE/dP 7 meV per GPa, though a soft crystal's error per GPa can be many times that, and those tests say nothing of a magnet's slopes."}, "notes": ["The slopes leave out spin–orbit coupling, which can change them.", "The remaining notes are on the crystal's structure and ground state.", "In our tests on oxides, the gap in r²SCAN with a U missed measured ones by 0.5 eV on average, and was about as often too wide as too narrow.", "r²SCAN+U can choose the wrong magnetic order, or give one to a crystal that really has none."], "caution": "Some of these results are doubtful; see the notes after them.", "structure": {"cell": {"a": 5.644, "b": 6.008, "c": 10.722, "beta": 105.64}, "sites": [["Bi", "2a", 0.0195, 0, 0.1479], ["Bi", "2a", 0.257, 0.111, 0.5364], ["Bi", "2a", 0.489, 0.0702, 0.8819], ["Mn", "2a", 0.1554, 0.4833, 0.3038], ["Mn", "2a", 0.3827, 0.5507, 0.7002], ["O", "2a", -0.1333, 0.1705, 0.9652], ["O", "2a", 0.0755, 0.7445, 0.6996], ["O", "2a", 0.0727, 0.2099, 0.6771], ["O", "2a", 0.3082, 0.4515, 0.5065], ["O", "2a", 0.3414, 0.2795, 0.2288], ["O", "2a", 0.3886, 0.4342, 0.8904], ["O", "2a", 0.4181, 0.6977, 0.2972]], "relaxed_in": "r²SCAN+U (U = 1.7 eV on Mn)", "starting_structure": "a calculated one from the Materials Project"}, "values": {"gap_slope_with_pressure_meV_per_GPa": null, "gap_slope_with_log_volume_eV": null, "least_direct_gap_slope_with_log_volume_eV": null, "log_moment_slope_with_log_volume": 0.07, "hydrostatic_bulk_modulus_GPa": 45.9}, "ground_state": {"method": "r²SCAN+U", "program": "dft", "energy_above_hull_meV_per_atom": 59, "band_gap_eV": 1.47, "band_gap_with_spin_orbit_eV": 1.39, "magnetic_order": "antiferromagnetic"}, "notes_on_the_results": {"notes": ["With 2% less and more volume (steps of 0.02 in ln V), and the shape and atoms relaxed, in the same magnetic order, the pressure changes by +1.01 and −0.83 GPa, which is a bulk modulus of 45.9 GPa. Each 1% of volume changes a by 0.37%, b by 0.56% and c by 0.10%, and the angles too.", "The r²SCAN+U gap changes by −86 meV when squeezed and by +46 meV when stretched. Those make no single slope. The squeezed side alone gives a dE/d ln V of 4.29 eV and the stretched side 2.28, and neither counts as a result.", "The least direct gap changes by −56 meV when squeezed and by +1 meV when stretched. Those make no single slope. The squeezed side alone gives a dE/d ln V of 2.78 eV and the stretched side 0.05, and neither counts as a result.", "The integral of the spin density's size, which is 0.76 μB per atom, changes by −0.14% when squeezed and by +0.13% when stretched, so d ln m/d ln V is 0.07.", "The remaining notes are on the crystal's structure and ground state.", "The crystal's relaxation moved far from the starting structure.", "In rougher runs, whose k-points may differ, another magnetic order lies only 1.8 meV per Mn below the one that is given, and has a gap in r²SCAN+U that is about 0.4 eV wider."]}, "run_times": {"this_property": ["r²SCAN+U relaxation in a fixed cell, 9 runs (24 atoms, 108 k-points, spin-polarised): from 2.3 min (4 steps) to 5.6 min (9 steps) on 16 vCPUs, summing to 37 min.", "r²SCAN+U single point with band energies, 3 runs (24 atoms, 108 k-points, spin-polarised): from 72 s (bands at 64 k-points) to 87 s (bands at 65 k-points) on 16 vCPUs (AMD EPYC), summing to 3.9 min.", "Together these used 11 vCPU-hours."]}}